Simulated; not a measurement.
{"formula": "Cs2AgYF6", "space_group": "Fm-3m", "property": "relaxed structure and formation energy", "method": {"name": "r²SCAN", "program": "dft", "known_error": "On oxides and halides in our tests, it missed measured formation enthalpies by 0.07 eV per atom and volumes by 1% on average. Its competing phases and elements may have used any of our builds. Put on one zero, their energies agreed within 0.13 meV per atom in nine of ten, but about one magnetic run in fifty ended in another state."}, "notes": ["A learned potential took the relaxation's first steps, and DFT finished it. No distortion of lower symmetry was looked for, except any that an order of spins or orbitals brings, so the crystal may be unstable against one.", "The hull is built from a list of measured and predicted phases of these elements, in the same method. Most of those were relaxed by a learned potential and then loosely by DFT, which in a few left the potential's cell as it was.", "In our tests the cohesive energies of 22 transition metals missed by 0.4 eV per atom on average, and a compound carries its elements' errors in proportion.", "The formation energy is relative to bcc Cs, fcc Ag, hcp Y (ferromagnetic in r²SCAN, unlike the real metal; the moments lower that metal by about 40 meV per Y atom) and F₂ molecules.", "Our list of phases has no other structure of this formula, so none was compared.", "The relaxed crystal is itself among the listed phases, one from the Materials Project.", "r²SCAN puts Cu's and Ag's filled d levels too high, so such a compound's gap is typically 1 to 2 eV too narrow, and can close."], "values": {"formation_energy_eV_per_atom": -3.219, "energy_above_hull_meV_per_atom": 3, "cohesive_energy_eV_per_atom": 4.58, "band_gap_eV": 3.89, "gap_is_direct": false, "least_direct_gap_eV": 4.12, "density_g_per_cm3": 4.88, "volume_Å3_per_atom": 19.61, "magnetic_order": "none", "dimensions_of_bonding": 3, "is_polar": false, "nearest_neighbours_Å": {"Y–F": 2.17, "Ag–F": 2.44, "Cs–F": 3.26}, "neighbours": {"Cs": "12 F at 3.26 Å [CsF₁₂ cuboctahedron]", "Ag": "6 F at 2.44 Å [AgF₆ octahedron]", "Y": "6 F at 2.17 Å [YF₆ octahedron]", "F": "1 Y at 2.17 Å, 1 Ag at 2.44 Å and 4 Cs at 3.26 Å"}, "shortest_distances_of_other_pairs_Å": {"Cs–Ag": 3.99, "Cs–Y": 3.99}, "lowest_mixture_of_other_formulas": [{"formula": "Cs3YF6", "space_group": "C2/c", "share_of_atoms": 0.5, "formation_energy_eV_per_atom": -3.573, "structure_is_by_analogy": true}, {"formula": "CsY3F10", "space_group": "P6_3mc", "share_of_atoms": 0.233, "formation_energy_eV_per_atom": -4.297, "structure_is_by_analogy": true}, {"formula": "CsAgF3", "space_group": "I4/mcm", "share_of_atoms": 0.167, "formation_energy_eV_per_atom": -2.085, "structure_is_from": "the Materials Project"}, {"formula": "Ag2F", "space_group": "P-3m1", "share_of_atoms": 0.1, "formation_energy_eV_per_atom": -0.847, "structure_is_from": "the Materials Project"}], "energy_above_that_mixture_meV_per_atom": 3}, "structure": {"cell": {"a": 9.222}, "sites": [["Cs", "8c", 0.25, 0.25, 0.25], ["Ag", "4a", 0, 0, 0], ["Y", "4b", 0.5, 0.5, 0.5], ["F", "24e", 0.2651, 0, 0]], "relaxed_in": "r²SCAN", "before_relaxation": {"source": "a calculated one from the Materials Project", "space_group": "Fm-3m", "cell": {"a": 9.41}, "sites": [["Cs", "8c", 0.25, 0.25, 0.25], ["Ag", "4a", 0, 0, 0], ["Y", "4b", 0.5, 0.5, 0.5], ["F", "24e", 0.2667, 0, 0]]}}, "notes_on_the_results": {"notes": ["Through its 6 F, Ag shares corners with 6 Y. Through its 6 F, Y shares corners with 6 Ag. That count leaves out Cs.", "No moments survive from a start with parallel spins.", "The band gap is indirect, from L to Γ. The least direct gap lies at Γ."]}, "run_times": {"relaxation_and_ground_state": ["r²SCAN single point, 2 runs (10 atoms): 10 s (4×4×4 k-mesh, spin-polarised) and 11 s (6×6×6 k-mesh) on 4 vCPUs (Intel Xeon).", "r²SCAN relaxation (10 atoms, 4×4×4 k-mesh, 5 steps): 10 s on 4 vCPUs (Intel Xeon).", "r²SCAN single point with band energies, 2 runs (10 atoms, 4×4×4 k-mesh): 11 s (bands at 12 k-points) and 12 s (bands at 32 k-points) on 4 vCPUs (Intel Xeon).", "Together these used 3.6 vCPU-minutes."]}}